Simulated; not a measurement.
{"formula": "CoPt2Cu", "space_group": "R-3m", "property": "optical response and colour of a metal", "method": {"name": "r²SCAN", "program": "dft", "known_error": "In our tests on 21 metals, its reflectance near 633 nm missed the measured one by 4 percentage points in the median, but by 19 to 28 in copper, TiN and AuAl₂, and in an earlier test by 38 in VN."}, "notes": ["The spectrum is that of independent particles, without local fields or spin–orbit coupling. The free electrons' damping isn't calculated, but taken as 0.1 eV. The transitions between bands are smeared by 0.1 eV, and their lifetimes, which would smooth peaks and dips, are left out.", "A reflectance is a flat surface's at normal incidence, and the colour is that of its mirror reflection in daylight. They and ε are means over polarisations. The film is free-standing and has that mean ε, and the sunlight is AM1.5G. The sphere is far smaller than the wavelength, and a value for a range is a mean over photon energy.", "r²SCAN puts the filled d bands of Cu too high, so any transitions from them begin too low, in a true metal by some tenths of an eV. These are the figures of the magnetic order that is given, and can change much with that order. The plasma energy and colour can be far off if the moments are false.", "The lowest plasmon is taken as the first energy at which ε₁ rises through zero with an ε₂ under 2, or under 5 if that zero is sharp.", "The remaining notes are on the crystal's structure and ground state.", "r²SCAN puts the magnetic metals Cr, Fe and Co too low in energy beside many of their compounds, so one that has been made can seem unstable, most of all where that element is among its competing phases.", "r²SCAN can give a metal moments that are too large, or that the real one lacks, and can choose the wrong order."], "structure": {"cell": {"a": 2.708, "c": 25.597}, "sites": [["Co", "3a", 0, 0, 0], ["Pt", "6c", 0, 0, 0.2509], ["Cu", "3b", 0, 0, 0.5]], "relaxed_in": "r²SCAN", "starting_structure": "a calculated one from the Alexandria database"}, "values": {"unscreened_plasma_energy_of_free_electrons_eV": 6.96, "least_unscreened_plasma_energy_over_polarisations_eV": 5.24, "polarisation_of_plasmon_and_onset": "across c", "lowest_plasmon_eV": null, "interband_onset_eV": null, "reflectance_percent": {"450 nm": 61, "550 nm": 65, "633 nm": 68, "650 nm": 69}, "permittivity_at_633_nm": {"ε1": -12, "ε2": 19}, "interband_ε2": {"0.5 eV": 73, "0.75 eV": 50, "1 eV": 39, "1.25 eV": 32, "1.5 eV": 27, "2 eV": 18, "3 eV": 13, "5 eV": 5.2}, "plasmonic_quality_−ε1/ε2_at_633_nm": 0.64, "colour_CIELAB": {"L*": 85, "a*": 0, "b*": 3, "C*": 3}, "sunlight_absorbed_by_an_opaque_piece_percent": 28, "daylight_through_a_10_nm_film_percent": 22, "width_of_hyperbolic_range_eV": 0.0, "absorption_of_a_small_sphere_in_water_um2_per_um3": {"400 to 700 nm": 15, "700 to 1350 nm": 3.2}, "mean_interband_ε2_from_800_to_2500_nm": 42}, "ground_state": {"method": "r²SCAN", "program": "dft", "energy_above_hull_meV_per_atom": 60, "magnetic_order": "ferromagnetic"}, "notes_on_the_results": {"notes": ["The free electrons' plasma energy is 6.96 eV (7.7 across c and 5.2 along c). The plasmon is given for light polarised across c, where the crystal conducts best. That polarisation's ε₁ first rises through zero at 6.22 eV, but with an ε₂ of 4.2 that is too damped to count as a plasmon. With such a loss a zero counts only if its width is under a fifth of its energy, and this one's width is 4.24 eV. That polarisation has no plasmon up to 24 eV.", "For light polarised across c, the ε₂ of the transitions between bands is already over 1 at 0.3 eV, the lowest energy that is looked at, so no onset is given.", "At 633 nm, by axis, ε is −16 + 18i across c and −4.3 + 22i along c. Depending on the polarisation, it reflects 73% across c and 59% along c, a contrast of 14 points.", "The absorption of a small sphere of it in water has no strong, clear peak between 0.5 and 5 eV, but rises to 97 μm² per μm³ by 5 eV. The sphere's plasmon needs ε₁ near −3.5 and a small ε₂.", "From 6.72 eV to 7.02 eV, ε₁ is negative for one polarisation and positive for another, and that is the widest of several such stretches. But to count as hyperbolic it has to be larger in size than ε₂ in both, and no such range is 0.05 eV wide. Within that stretch it comes nearest at 6.94 eV, where ε is 0.40 + 5.4i across c and −0.31 + 4.5i along c.", "The remaining notes are on the crystal's structure and ground state.", "The crystal lies 60 meV per atom above another structure of this formula, one from Alexandria in space group P4/mmm."]}, "run_times": {"this_property": ["r²SCAN single point with independent-particle optics (4 atoms, 5,776 k-points, 2,888-point k-mesh for the optics, 73 bands, k·p interpolation between the k-points, spin-polarised): 65 s on 16 vCPUs (AMD EPYC)."]}}